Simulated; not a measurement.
{"material": "amorphous Hf₄₁La₃₇Sc₂₂ oxide", "nominal_atomic_percent": {"Hf": 15.16, "La": 13.68, "O": 63.03, "Sc": 8.13}, "how_its_cells_were_made": "The learned potential PET-MAD-S 1.6 cooled 6 melts of about 100 atoms (starting temperature 4300 to 4500 K) at 95 to 99 K/ps, with its pressure corrected to DFT's, to 45% of their starting temperature, and then to 300 K in a few ps. VASP, in r²SCAN+rVV10 without spin, then relaxed each glass's atoms and volume at 0 K. Springs kept the hot anions from pairing. So fast a quench leaves more disorder than a real glass has, and the composition may really crystallise or unmix.", "cell": "Number 6 of 6. One cell's values scatter about the glass's.", "atoms_in_the_cell": {"Hf": 15, "La": 14, "O": 63, "Sc": 8}, "structure": {"method": "A learned potential's quench, last relaxed in r²SCAN+rVV10 by our DFT code.", "cubic_cell_side_angstrom": 11.17, "positions_angstrom": {"Hf": [[7.93, 8.02, 6.95], [5.69, 1.78, 3.27], [1.41, 10.23, 1.59], [4.0, 7.4, 6.75], [3.6, 4.13, 4.73], [0.14, 5.2, 2.44], [3.27, 7.74, 0.96], [4.32, 4.83, 9.72], [2.98, 4.32, 1.58], [8.03, 0.16, 4.55], [9.27, 10.64, 1.16], [2.03, 7.49, 4.04], [0.45, 0.88, 9.32], [0.71, 3.98, 9.83], [0.41, 2.03, 1.28]], "La": [[5.98, 0.02, 7.32], [8.99, 2.4, 7.18], [5.76, 10.12, 0.76], [0.69, 2.23, 4.74], [8.7, 5.48, 10.34], [6.76, 2.22, 10.34], [3.26, 10.0, 9.27], [3.16, 10.72, 5.14], [1.23, 5.34, 7.0], [9.26, 7.66, 2.78], [6.13, 5.63, 1.44], [5.97, 8.58, 4.06], [10.92, 10.06, 6.41], [0.08, 8.14, 9.66]], "O": [[10.92, 5.55, 9.17], [1.09, 0.64, 2.78], [10.73, 3.22, 2.69], [0.59, 2.68, 8.24], [1.23, 8.97, 5.05], [5.64, 11.04, 4.06], [4.42, 3.49, 0.14], [9.24, 5.06, 3.31], [10.79, 2.46, 10.56], [5.4, 1.31, 1.4], [6.16, 7.22, 6.05], [10.73, 9.43, 2.02], [7.95, 3.86, 0.71], [3.65, 5.87, 0.25], [2.44, 2.36, 1.32], [6.96, 9.17, 8.56], [10.27, 6.32, 1.13], [5.21, 4.58, 5.85], [1.0, 10.15, 8.65], [5.01, 7.99, 1.94], [7.07, 6.68, 3.31], [7.71, 11.07, 11.07], [4.27, 9.31, 7.2], [9.57, 8.78, 7.98], [2.24, 7.34, 7.79], [1.79, 8.67, 11.1], [5.07, 0.39, 9.96], [6.69, 3.67, 3.26], [4.99, 3.33, 8.52], [3.32, 10.68, 0.75], [2.04, 6.37, 2.15], [9.79, 9.63, 10.61], [7.58, 0.97, 8.59], [2.49, 8.86, 2.6], [4.87, 6.28, 8.28], [7.23, 1.44, 5.81], [3.82, 8.29, 4.82], [3.88, 0.83, 7.05], [9.64, 1.33, 1.51], [0.55, 0.23, 0.14], [2.83, 6.06, 5.4], [7.91, 3.76, 8.75], [1.9, 4.08, 3.41], [2.47, 1.34, 9.56], [2.47, 4.4, 8.97], [8.03, 9.82, 2.64], [10.01, 0.43, 8.22], [2.41, 3.45, 6.23], [4.6, 8.41, 10.51], [3.96, 2.21, 4.21], [1.36, 0.5, 6.02], [9.82, 0.71, 5.15], [4.39, 4.88, 2.94], [7.7, 1.39, 3.05], [7.68, 6.53, 8.33], [10.69, 3.99, 5.94], [9.15, 7.42, 5.46], [7.44, 7.37, 0.08], [6.21, 5.35, 10.21], [0.19, 6.41, 4.12], [1.02, 4.3, 0.67], [7.93, 4.69, 6.07], [7.58, 9.74, 5.78]], "Sc": [[3.72, 1.41, 0.12], [3.12, 2.42, 7.87], [6.25, 7.49, 9.63], [6.66, 5.15, 4.62], [8.61, 3.11, 2.42], [8.56, 10.37, 9.2], [9.62, 5.46, 5.18], [6.54, 4.88, 7.65]]}}, "density": {"method": "The volume that VASP's r²SCAN+rVV10 gave after the learned potential's quench.", "known_error": "It was 4% from the measured density (root mean square) in 45 oxide glasses and dense films.", "g_per_cm3": 7.14}, "thermal_conductivity": {"method": "Calculated by the harmonic theory of Allen and Feldman, in r²SCAN+rVV10 without spin, by our plane-wave PAW DFT code. That relaxed the cell's atoms again at its volume, to 0.003 eV/Å, and found its force constants by perturbation theory, at 500 eV and Γ. They were interpolated to 4×4×4 wavevectors, with the long-ranged forces of the Born charges. A mode's diffusivity sums its couplings to the others by the heat flux, and we gave that sum's delta function a Gaussian's standard deviation of 0.99 meV, which is four spacings of the lower half of the modes. The modes have Bose–Einstein statistics, and the structure is frozen at every temperature. Anharmonicity, the long free paths of sound waves, any electrons' heat and a film's interfaces are left out.", "known_error": "It usually reads low, and it failed its check on films. For about 55 bulk oxide glasses at room temperature, it gave a median 0.8 of the measured value, and 0.65 to 1.1 for eight in ten. About a quarter of those were measured as diffusivities, which we multiplied by our own heat capacities. For 19 oxide and nitride films the median was 0.8 too, but that range was 0.5 to 1.6, and it predicted the changes between one laboratory's films no better than assuming none. In–Zn and In–Ga–Zn oxides read 0.45 to 0.75, and no oxide of Hf or Zr could be checked. Other temperatures are nearly unchecked, and the cold values can be much lower still, as Si₃N₄'s was at 100 K.", "at_300_k_w_per_m_k": 0.797, "along_x_y_and_z_at_300_k_w_per_m_k": [0.843, 0.802, 0.746], "by_temperature_w_per_m_k": {"100 K": 0.411, "150 K": 0.562, "200 K": 0.67, "250 K": 0.745, "300 K": 0.797, "400 K": 0.86, "500 K": 0.894, "600 K": 0.914}}, "dielectric_response": {"method": "Perturbation theory in r²SCAN+rVV10 by our DFT code, on a shifted 2×2×2 mesh, with the ions' part from the harmonic modes at Γ. One soft mode can dominate that part in a cell.", "known_error": "These weren't themselves checked against measurements. In 356 oxide cells both constants were a median 2% above those of a method in VASP, whose static constant erred by about 25% against measured oxides. That one was 1.6 to 1.8 times too high for five of nine films with much La or Zr, and only 0.4 to 0.6 of the four highest measured constants, those of Nb₂O₅, SrTa₂O₆, LaLuO₃ and a bismuth borate.", "electronic_dielectric_constant": 4.31, "static_dielectric_constant": 23.6, "mean_born_charges_e": {"Hf": 4.83, "La": 4.19, "O": -2.54, "Sc": 3.65}}, "run_times": ["r²SCAN+rVV10 relaxation, perturbation theory with a field and Allen–Feldman sums in our DFT code (100 atoms): 848 s on 16 vCPUs (AMD EPYC)."]}